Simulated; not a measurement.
{"what": "The least recoil energy that knocks GeH off a surface, as in sputtering and in the ion step of plasma atomic layer etching", "surface": "Ge(110), with one H on each top Ge atom", "kick": "It's given to the group GeH, led by its Ge, along the outward normal.", "series": "Other records change the material, its ending, the modifier, its coverage, the kicked atoms or the angle.", "method": "Born–Oppenheimer molecular dynamics in plane-wave PAW DFT, with r²SCAN in VASP, a cutoff of 400 eV and no dipole correction. It has a shifted 2×2 mesh, Gaussian smearing of 0.08 eV, whose free energy it follows, and the PAW files Ge and H.", "search": "The kicked atoms are given one common velocity, and the rest start still, at 0 K. Velocity Verlet moves them on VASP's forces, with no thermostat and a time step that keeps each move under about 0.1 Å. As bonds stretch, the electrons are solved again from spin-polarised starts, and a lower state is taken. A trial near the threshold then goes back to about where that state became the lower. The energy that it still gains is added to the outward motion of the kicked atoms and their ligands. A trial ends once the leading atom has turned back, or has come clear, with whatever it carries, by 2.5 Å more than the covalent radii's sum and at least 4 Å, or by 0.8 Å less once it's over the whole slab and pulled by under 0.2 eV/Å. One that does neither in 1.6 ps or 700 steps, or that nears the slab's next image, counts as not leaving. One that is clear counts as leaving if it has energy to spare. That is its kinetic energy along the normal, less the binding that remains and the numerical drift of the total energy, of which a hot molecule, or one with atoms that weren't kicked, is charged only its rise's share. The binding comes from the slab and the fragment calculated apart, each neutral and as it stands. Kicks are tried until one that takes it off and one that doesn't lie within 6%. That assumes that a stronger kick never does less, which can fail where the atom runs into others or can take them with it. Where that seemed likely, a weaker kick was tried too.", "limits": "This is one site and one direction, and counts only the first flight. What leaves is taken to be neutral, and the electrons stay in their lowest state that was found. Their total spin is free to change, which a real flight may be too quick for, and would then cost more. There are no vibrations, which would spread the threshold, and no spin–orbit coupling, which would lower it for a heavy open-shell atom. It isn't the ion energy at which sputtering begins, since an ion passes on only part of its energy, and that has to be turned outwards.", "check_against_measurements": "Three thresholds in r²SCAN were checked against electron-beam damage. A threshold's largest part is the energy to free an atom, which was checked by 24 elements' cohesive energies, without zero-point or spin–orbit terms. In r²SCAN those are a mean of 0.36 eV (6%) off, and the differences between elements 0.51 eV (25%), of which 94% have the right sign. The three thresholds meet the marks that were set beforehand, but those differences miss theirs, of 20%, so a comparison between elemental solids is rough. Ge's own cohesive energy is 3.89 eV, 0.8% over its sublimation enthalpy at 298 K (CODATA, 1989). Its bonds to other elements weren't checked.", "slab": "Ge₆₀H₂₄, over 136 Å². The slab was cut from the bulk crystal, with 5 atomic layers and an H-capped back. The lowest layer and its H are held. Its lattice is r²SCAN+rVV10's, from our DFT code. Its free atoms were relaxed in r²SCAN in VASP, to a largest force of 0.04 eV/Å.", "threshold_in_r²SCAN": {"eV": 8.6, "between_eV": [8.367, 8.827], "found": "as the middle of those two kicks, to within 2.7%", "the_Ge_leaves_just_above_it_as": "GeH", "ratio_to_the_frozen_removal_energy": 1.41}, "the_kicked_atoms": {"about": "In r²SCAN, before the kick. Bonds are judged by distance, up to 1.25 times the covalent radii's sum, but none is counted between a compound's cations, and only one for an H on a non-metal. Bader's charges scatter by about 0.1 e between like atoms, and divide a bond between the host's own atoms unreliably.", "kicked_mass_Da": 73.6, "depth_of_the_Ge_under_the_highest_atom_Å": 1.26, "bonds_to_the_rest_Å": {"Ge–Ge": [2.44, 2.44, 2.44]}, "bonds_within_the_group_Å": {"Ge–H": [1.55]}, "Bader_charges_e": {"the_kicked_Ge": 0.28, "the_whole_group": 0.0, "mean_of_the_atoms_that_hold_it": {"Ge": 0.19}}, "the_slab's_gap_on_these_k_points_eV": 2.16}, "frozen_removal_energy": {"about": "The energy to take the kicked atoms far away with every atom frozen, theirs and the slab's, as single points on the r²SCAN structure. The slab and the free atoms are each neutral, and each the lowest that a few starting spins led to. The other methods start from r²SCAN's electronic states, and only rVV10 has long-range dispersion. Nothing relaxes, so it's more than a desorption energy.", "eV": {"r²SCAN": 6.09, "r²SCAN+rVV10": 6.26, "PBEsol": 6.11, "RPBE": 5.09, "HSE06": 6.17}, "the_methods": "agree that it costs energy", "spread_eV": 1.18, "spread_%_of_r²SCAN's": 19.3, "moments_in_r²SCAN_μB": {"free GeH": 1, "the slab that is left": 1.0}}, "trials_in_r²SCAN": [{"kick_eV": 8.367, "outcome": "the Ge turned back", "after_fs": 208, "steps_calculated": 163, "highest_rise_of_the_group's_centre_Å": 3.52, "gained_by_changes_of_spin_state_eV": 0.01, "drift_of_the_total_energy_%_of_the_kick": 0.0}, {"kick_eV": 8.827, "outcome": "GeH leaves", "after_fs": 202, "steps_calculated": 149, "highest_rise_of_the_group's_centre_Å": 4.36, "kinetic_energy_along_the_normal_eV": 0.28, "binding_that_remains_eV": 0.14, "spare_eV": 0.14, "gained_by_changes_of_spin_state_eV": 0.01, "drift_of_the_total_energy_%_of_the_kick": -0.1}], "the_slowest_flight_that_left": {"about": "In r²SCAN, after the kick of 8.827 eV. The rise, the kinetic energy and the pull are along the normal, for the centre of mass of the kicked atoms with any ligands that hung on them, less any that have broken away. Their moment is that within the PAW spheres, which hold only part of it.", "columns": ["fs", "rise_Å", "kinetic_energy_eV", "the_cell's_potential_energy_eV", "pull_back_eV_per_Å", "moment_μB"], "rows": [[10.6, 0.5, 8.08, 0.73, 2.58, 0.0], [22.31, 1.01, 6.49, 2.14, 3.41, 0.0], [35.15, 1.51, 4.81, 3.69, 3.2, 0.22], [50.46, 2.0, 3.33, 4.84, 2.77, 0.3], [70.26, 2.53, 2.16, 5.73, 1.74, 0.16], [92.3, 3.0, 1.46, 5.56, 1.58, 0.14], [123.99, 3.53, 0.75, 6.99, 1.33, 0.41], [164.19, 4.0, 0.45, 6.96, 0.37, 0.33]], "hardest_pull_eV_per_Å": 3.53, "at_a_rise_of_Å": 1.27, "as_GeH_comes_clear": {"angle_from_the_normal_deg": 49, "kinetic_energy_of_its_sideways_motion_eV": 0.37, "kinetic_energy_of_its_rotation_and_vibration_eV": 0.3, "kinetic_energy_of_the_slab_eV": 0.54, "largest_move_of_an_atom_of_the_slab_Å": 0.93}}, "tests_of_the_method": {"The frozen removal energy in r²SCAN on a Γ-centred 3×3 mesh": {"eV": 6.06, "difference_eV": -0.03, "difference_%": -0.5}}, "structure": {"about": "In Å, with atoms counted from 0.", "cell": [[12.0, 0.0, 0.0], [0.0, 11.313, 0.0], [0.0, 0.0, 24.4]], "symbols": ["Ge", "Ge", "Ge", "Ge", "Ge", "Ge", "Ge", "Ge", "Ge", "Ge", "Ge", "Ge", "Ge", "Ge", "Ge", "Ge", "Ge", "Ge", "Ge", "Ge", "Ge", "Ge", "Ge", "Ge", "Ge", "Ge", "Ge", "Ge", "Ge", "Ge", "Ge", "Ge", "Ge", "Ge", "Ge", "Ge", "Ge", "Ge", "Ge", "Ge", "Ge", "Ge", "Ge", "Ge", "Ge", "Ge", "Ge", "Ge", "Ge", "Ge", "Ge", "Ge", "Ge", "Ge", "Ge", "Ge", "Ge", "Ge", "Ge", "Ge", "H", "H", "H", "H", "H", "H", "H", "H", "H", "H", "H", "H", "H", "H", "H", "H", "H", "H", "H", "H", "H", "H", "H", "H"], "positions": [[10.0, 1.414, 3.253], [10.0, 7.071, 3.253], [2.0, 1.414, 3.253], [2.0, 7.071, 3.253], [6.0, 1.414, 3.253], [6.0, 7.071, 3.253], [8.0, 2.828, 3.253], [8.0, 8.485, 3.253], [0.0, 2.828, 3.253], [0.0, 8.485, 3.253], [4.0, 2.828, 3.253], [4.0, 8.485, 3.253], [0.0, 4.244, 5.234], [-0.001, 9.901, 5.234], [4.0, 4.244, 5.234], [4.0, 9.9, 5.234], [8.0, 4.244, 5.234], [8.0, 9.901, 5.234], [10.0, 5.655, 5.234], [9.999, 11.313, 5.234], [2.001, 5.655, 5.233], [2.0, -0.001, 5.234], [6.0, 5.655, 5.234], [6.0, -0.001, 5.234], [2.0, 7.07, 7.224], [2.0, 1.415, 7.224], [5.999, 7.07, 7.224], [6.001, 1.415, 7.224], [9.999, 7.071, 7.225], [10.0, 1.415, 7.225], [0.0, 8.484, 7.223], [0.0, 2.828, 7.225], [3.999, 8.484, 7.224], [4.0, 2.828, 7.225], [7.998, 8.485, 7.225], [8.001, 2.828, 7.225], [4.001, 9.9, 9.217], [4.0, 4.242, 9.22], [8.0, 9.9, 9.218], [8.0, 4.242, 9.219], [-0.001, 9.899, 9.215], [0.0, 4.244, 9.218], [2.0, 11.313, 9.216], [2.0, 5.657, 9.218], [6.0, 0.0, 9.216], [6.0, 5.656, 9.218], [10.0, 11.314, 9.217], [10.0, 5.657, 9.219], [6.0, 1.425, 11.198], [5.999, 7.085, 11.197], [10.001, 1.427, 11.199], [10.001, 7.086, 11.199], [1.999, 1.425, 11.197], [2.001, 7.087, 11.196], [3.999, 2.813, 11.199], [4.001, 8.474, 11.197], [8.0, 2.814, 11.199], [7.999, 8.473, 11.199], [0.0, 2.816, 11.197], [0.001, 8.474, 11.197], [10.0, 0.518, 2.0], [10.0, 6.175, 2.0], [2.0, 0.518, 2.0], [2.0, 6.175, 2.0], [6.0, 0.518, 2.0], [6.0, 6.175, 2.0], [8.0, 3.724, 2.0], [8.0, 9.381, 2.0], [0.0, 3.724, 2.0], [0.0, 9.381, 2.0], [4.0, 3.724, 2.0], [4.0, 9.381, 2.0], [6.001, 0.521, 12.455], [5.999, 6.184, 12.456], [10.003, 0.527, 12.458], [10.002, 6.185, 12.458], [1.997, 0.523, 12.455], [2.002, 6.187, 12.456], [3.998, 3.713, 12.458], [4.0, 9.375, 12.455], [7.998, 3.714, 12.458], [7.997, 9.375, 12.457], [0.002, 3.716, 12.457], [0.002, 9.38, 12.452]], "held_atoms": [0, 1, 2, 3, 4, 5, 6, 7, 8, 9, 10, 11, 60, 61, 62, 63, 64, 65, 66, 67, 68, 69, 70, 71], "kicked_atoms": [48, 72], "direction_of_the_kick": [0, 0, 1], "moves_of_over_0.2_Å_by_the_end_of_the_trial_at_8.827_eV": {"Ge 33": [0.05, -0.01, 0.27], "Ge 35": [-0.06, -0.01, 0.27], "Ge 37": [0.08, -0.24, 0.42], "Ge 39": [-0.08, -0.24, 0.41], "Ge 43": [0.1, -0.14, 0.15], "Ge 44": [0.0, 0.12, 0.31], "Ge 45": [0.0, -0.19, 0.17], "Ge 47": [-0.11, -0.14, 0.15], "Ge 48": [0.0, 1.5, 4.36], "Ge 50": [-0.02, -0.1, 0.2], "Ge 52": [0.02, -0.1, 0.21], "Ge 54": [-0.02, -0.04, 0.53], "Ge 56": [0.02, -0.03, 0.54], "H 72": [-0.06, 3.3, 4.3], "H 74": [0.24, -0.21, 0.09], "H 76": [-0.23, -0.19, 0.11], "H 78": [-0.85, 0.19, -0.01], "H 80": [0.91, 0.2, -0.02]}}, "run_times": ["r²SCAN relaxation in VASP (84 atoms): 345 s on 32 vCPUs (Intel Xeon).", "single point in VASP (r²SCAN), 5 runs (82 to 84 atoms): 97 to 1,285 s each on 32 vCPUs (AMD EPYC, Intel Xeon).", "single points of a free atom or molecule in VASP, in several spin states (r²SCAN), 2 runs (2 atoms): 63 to 71 s each on 16 vCPUs (Intel Xeon).", "a leg of a r²SCAN trajectory in VASP, 6 runs (84 atoms): 1,462 to 4,605 s each on 32 vCPUs (AMD EPYC, Intel Xeon).", "single points in VASP (r²SCAN, r²SCAN+rVV10, PBEsol, RPBE), 2 runs (82 to 84 atoms): 153 to 836 s each on 32 vCPUs (AMD EPYC).", "single points of a free atom or molecule in VASP, in several spin states (r²SCAN, r²SCAN+rVV10, PBEsol, RPBE) (2 atoms): 83 s on 16 vCPUs (AMD EPYC).", "r²SCAN single point in VASP, with Bader's charges by critic2 (84 atoms): 119 s on 32 vCPUs (AMD EPYC).", "single points in VASP (r²SCAN, HSE06), 2 runs (82 to 84 atoms): 825 to 2,273 s each on 32 vCPUs (AMD EPYC).", "single points of a free atom or molecule in VASP, in several spin states (r²SCAN, HSE06) (2 atoms): 67 s on 16 vCPUs (AMD EPYC)."]}